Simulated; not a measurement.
{"fragment": "Ti(cyclo[CCHCHCHCH])Cl3", "formula": "TiC5H4Cl3", "face": "C54-TiSi₂(131)", "about": "Part of a network of reactions for the thermal atomic layer deposition of TiSi2 on itself. The slab was cut from the crystal at rev-vdW-DF2's lattice (a = 4.805, b = 8.267, c = 8.541 Å), and is 7.5 Å thick, with its lowest 50% of atoms held and Si and Ti outermost. In rev-vdW-DF2 its surface energy is 10% above that of the lowest face that was tried, (111), at chemical potentials midway between those of the film's equilibria with its two neighbouring solids. In rev-vdW-DF2's tests of this slab with Cl, CO and an adatom, a finer k-mesh than the energies' moved an energy of adsorption by up to 0.01 eV (0.8%), a wider cell (where the site was the same) by 0.008 eV (0.5%), and more held layers by 0.01 eV (0.7%), where the percentages are of those energies' mean size. By rev-vdW-DF2's static energies this ending would take up more Si even at the film's Si-poor limit, so a lone fragment here binds to a face that would probably be partly covered. The film is taken to be this form of the crystal, though it may grow in another, or be amorphous.", "method": "Plane-wave PAW DFT. rev-vdW-DF2 made the structures and vibrations, from starts that learned potentials proposed, and r²SCAN+rVV10, optB88-vdW and RPBE are single points on those structures. optB88-vdW is close kin to rev-vdW-DF2, so their agreement shows little, and RPBE has no dispersion, so it binds large fragments too weakly. A star marks what is adsorbed. Each fragment is alone in its cell on a clean face, where a film that grows is crowded and rough. Energies are electronic, with no zero-point energy unless they say so. The slab is Ti24Si48, with its lowest 36 atoms held, in a cell of 1.11 nm² by 25 Å, with a dipole correction. Its k-mesh is 2×2 shifted for structures and 3×3 shifted for energies, which are extrapolated from a Gaussian smearing of 0.2 eV. Each energy had a search for lower electronic states. rev-vdW-DF2's also tested for a magnet, and the other methods have spin only where it found one. Free molecules and solids were relaxed in rev-vdW-DF2 too, in cells and meshes of their own, and each method has one cutoff for them and the slab. Atoms count as bonded within 1.22 times the sum of their covalent radii plus 0.1 Å, and hollows of different stacking aren't told apart. Wavenumbers are with the slab held still, so by the reduced mass the stretch of a bond to one of its atoms is too low, by up to about half where that atom is much the lighter.", "search": "The learned potential PET-MAD relaxed 112 starts, which were made by docking it at random sites. It then tried 96 changes to the lowest. Another learned potential relaxed 144 more starts. DFT relaxed 5 of the proposed structures.", "known_errors": ["Against 9 binding energies of H, O and small molecules on Ru, Rh and Ir, derived from measurements, the mean absolute error was 0.33 eV (29% of the mean size) in rev-vdW-DF2, 0.49 (43%) in r²SCAN+rVV10, 0.33 (29%) in optB88-vdW and 0.29 (25%) in RPBE. In rev-vdW-DF2, all of them were too strong. RPBE's error is mostly that of NH₃ and two alkanes, which it binds too weakly or not at all. In rev-vdW-DF2, 7 differences between them of over 0.2 eV (0.61 on average) were 25% off, and 100% had the right sign. So rev-vdW-DF2 missed our pass mark (0.2 eV and 25%, with differences under 50% off and 85% right in sign). Trends between faces are barely tested. No measured case had a halogen, a precursor or a large ligand, or was on Mo or a compound.", "In all 26 whole reactions that were checked against tabulated enthalpies (of metal halides, carbonyls and RuO₄), all four methods put the way from the gaseous precursor to the film too far uphill, by a mean 1.6 to 1.9 eV a molecule (47% to 57% of the mean size). Their spread doesn't show this error, and how it's shared among the steps is unknown.", "A random 75 early fragments were searched again, about three times as hard and from another seed. In rev-vdW-DF2 that found a state over 0.1 eV lower (3% of a mean formation energy) in 6 of them, by at most 0.8 eV. The larger ones among them had had about 50 to 65 starts on PET-MAD, where later ones have 112."], "first_starts_that_became_something_else_on_PET-MAD": {"Ti(cyclo[CCHCHCHCH])Cl2* + Cl*": 45, "Ti(cyclo[CCHCHCHCH])Cl* + 2 Cl*": 4, "TiH(cyclo[CCCHCHCH])Cl3*": 1}, "formation_energy_eV": {"reaction": "Ti(solid) + 5 CH4(g) + 3 HCl(g) → Ti(cyclo[CCHCHCHCH])Cl3* + 9.5 H2(g)", "rev-vdW-DF2": -1.5, "r²SCAN+rVV10": -1.15, "optB88-vdW": -1.68, "RPBE": 1.65, "range": "3.33 eV, 223% of their mean size (0.53 eV without RPBE)", "signs": "differ, but only by RPBE's"}, "in_rev-vdW-DF2": {"bonded": "Ti to 3 Si and 2 Ti; C to 1 Si and 1 Ti (×2); C to 1 Ti (×3); Cl to 1 Ti (×2)", "bonds_to_the_slab_Å": {"Ti1–Si(s)": [2.5, 2.66, 2.94], "Ti1–Ti(s)": [3.23, 3.27], "C2–Si(s)": [1.98], "C2–Ti(s)": [2.34], "C3–Si(s)": [2.24], "C3–Ti(s)": [2.29], "C5–Ti(s)": [2.37], "C7–Ti(s)": [2.46], "C9–Ti(s)": [2.43], "Cl12–Ti(s)": [2.42], "Cl13–Ti(s)": [2.4]}, "own_bonds_Å": {"Ti1–C2": 2.37, "C2–C3": 1.48, "C3–C5": 1.44, "C5–C7": 1.42, "C2–C9": 1.44, "C7–C9": 1.41, "Ti1–Cl11": 2.31, "Ti1–Cl12": 2.42, "Ti1–Cl13": 2.41}, "bader_charge_e": -1.56, "bader_charges_e": {"Ti1": 1.55, "C2": -0.78, "C3": -0.36, "C5": -0.16, "C7": -0.1, "C9": -0.13, "Cl11": -0.61, "Cl12": -0.65, "Cl13": -0.65}, "work_function_eV": {"clean": 4.38, "with_it": 4.76}, "d_band_centre_of_the_bonded_atoms_when_clean_eV": 1.04, "largest_move_of_a_slab_atom_Å": 0.56, "wavenumbers_cm-1": "32 76 95 111 122 147 171 198 208 221 235 246 285 289 313 323 336 360 564 604 748 789 815 820 853 906 965 1021 1057 1088 1134 1228 1307 1388 1389 2999 3117 3142 3154", "poses_and_their_eV_above_it_on_the_structures_mesh": [["Ti to 3 Si and 2 Ti; C to 1 Si and 1 Ti (×2); C to 1 Ti (×3); Cl to 1 Ti (×2)", 0.0], ["Ti to 2 Si and 3 Ti; C to 1 Si and 1 Ti; C to 1 Ti (×3); C to 2 Ti; Cl to 1 Ti (×3)", 0.02], ["Ti to 3 Si and 2 Ti; C to 1 Ti (×5); Cl to 2 Ti; Cl to 1 Ti", 0.34]], "structure_Å": "Ti1 0.00 0.00 1.73; C2 -0.11 2.35 1.52; C3 -1.38 3.08 1.69; H4 -2.27 2.54 2.05; C5 -1.10 4.41 2.14; H6 -1.84 5.13 2.49; C7 0.31 4.53 2.28; H8 0.84 5.39 2.67; C9 0.90 3.31 1.91; H10 1.97 3.12 1.96; Cl11 -1.88 0.34 3.02; Cl12 2.31 0.28 2.37; Cl13 -0.29 -2.29 2.41; Si(s) 1.19 -1.36 -0.59; Si(s) -1.48 -0.26 -0.47; Si(s) 0.29 1.52 -0.23; Ti(s) -0.86 -2.65 0.11; Ti(s) 2.74 0.51 0.01; Ti(s) -0.30 4.07 -0.06; Si(s) -2.57 2.86 -0.20"}, "doubts": ["Some of these results are doubtful; see the notes after them."], "notes_on_the_results": {"doubts": ["It has a ring that lies on the slab, and holds its Ti by only one carbon, so it's well on the way to splitting.", "In DFT 1 of its 5 starts didn't stay whole, and the lowest of those became TiCl3* + cyclo[CCHCHCHCH]*, so this minimum may be a high and short-lived one, whose energy is no guide to how strongly the face binds it."]}, "run_times": ["a search for a fragment's poses with the learned potential PET-MAD (85 atoms): 1,012 s on 16 vCPUs (Intel Xeon).", "relaxations with a learned potential, and not DFT (85 atoms): 34 s on one shared H100.", "rev-vdW-DF2 relaxation of a slab, 6 runs (72 to 85 atoms): 31 to 382 s each on 16 vCPUs (AMD EPYC, Intel Xeon).", "rev-vdW-DF2 single point on a slab, with a search for lower electronic states, 4 runs (72 to 85 atoms): 14 to 436 s each on 16 vCPUs (AMD EPYC, Intel Xeon).", "r²SCAN+rVV10 single point on a slab, with a search for lower electronic states, 2 runs (72 to 85 atoms): 104 to 371 s each on 16 vCPUs (AMD EPYC, Intel Xeon).", "optB88-vdW single point on a slab, with a search for lower electronic states, 2 runs (72 to 85 atoms): 31 to 99 s each on 16 vCPUs (AMD EPYC, Intel Xeon).", "RPBE single point on a slab, with a search for lower electronic states, 2 runs (72 to 85 atoms): 40 to 41 s each on 16 vCPUs (Intel Xeon).", "rev-vdW-DF2 force constants of an adsorbate by finite differences in the DFT code, 3 runs (85 atoms): 318 to 458 s each on 16 vCPUs (AMD EPYC, Intel Xeon)."]}